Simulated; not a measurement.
{"formula": "NpCm2N4", "space_group": "Pbam", "property": "magnetic ground state among collinear orders", "method": {"name": "r²SCAN", "program": "dft", "known_error": "On compounds of Ce, Yb and the actinides in our tests, it told rightly whether a magnet has a net moment or is an antiferromagnet in 29 of 41, and gave moments to 30 of 43 that have no magnetic order."}, "notes": ["The moments are spins alone, and a site's is that within a sphere whose radius is about 0.4 of its atom's shortest bond.", "A label such as N1 counts that element's sites, in the structure's order.", "The values with spin–orbit coupling rest on a further run, with no atom moved and the spins started along c. All the others leave it out. A small change in an actinide's spin doesn't show that the coupling matters little.", "Nearly all the compounds of Cm from which the hull is built are copies of like elements' compounds, so a missing competing phase is likelier than usual.", "A partly filled 5f shell has several states in r²SCAN, and a calculation can end in one that is up to 0.1 eV per atom above the lowest, with another gap and another ranking of the magnetic orders.", "The moments on neptunium are the spins alone, without the orbital moment, which opposes the spin and is usually as large or larger. The real moments on neptunium, and their order, may be quite different, or they may vanish.", "r²SCAN puts the filled 5f levels of neptunium too high and the empty ones too low, so the real gap may be much wider than r²SCAN's.", "The ground state's two gaps alone don't show whether spin–orbit coupling has inverted the bands.", "With spin–orbit coupling a gap in r²SCAN is usually too narrow, unless the bands are inverted, so it needn't be nearer the real one than the gap without."], "caution": "Some of these results are doubtful; see the notes after them.", "values": {"magnetic_order": "ferromagnetic", "kind_of_order_is_decided_in_this_method": true, "net_moment_μB_per_formula_unit": 15.0, "magnetisation_T": 1.69, "site_moments_μB": {"Np": 1.21, "Cm": 6.36, "N1": -0.11, "N2": -0.14}, "with_spin_orbit": {"sizes_of_spin_moments_μB": {"Np": 1.12, "Cm": 6.17}, "net_spin_moment_μB_per_formula_unit": 14.59}, "without_it_on_the_same_k_points": {"sizes_of_spin_moments_μB": {"Np": 1.21, "Cm": 6.36}, "net_spin_moment_μB_per_formula_unit": 15.0}, "list_of_orders": [{"order": "parallel spins", "energy_meV_per_magnetic_atom": 0}, {"order": "spins opposed in none of the Cm–Cm pairs at 3.28 Å, half of the Np–Np pairs at 3.55 Å, none of the Cm–Cm pairs at 3.58 Å, half at 4.83 Å and none at 5.41 Å", "energy_meV_per_magnetic_atom": 4.1}, {"order": "spins opposed in all of the Cm–Cm pairs at 3.28 Å, none of the Np–Np pairs at 3.55 Å, none of the Cm–Cm pairs at 3.58 Å, all at 4.83 Å and all at 5.41 Å", "energy_meV_per_magnetic_atom": 5.1}, {"order": "Cm opposed to Np (0.9 μB on Np)", "energy_meV_per_magnetic_atom": 22}]}, "structure": {"cell": {"a": 5.895, "b": 9.884, "c": 3.552}, "sites": [["Np", "2a", 0, 0, 0], ["Cm", "4h", 0.0634, 0.3229, 0.5], ["N", "4g", 0.1377, 0.8098, 0], ["N", "4h", 0.2277, 0.0448, 0.5]], "relaxed_in": "r²SCAN", "starting_structure": "a guess, made by putting other elements into another crystal's structure, with its cell estimated from like compounds, by learned potentials and a fit to DFT's volumes"}, "ground_state": {"method": "r²SCAN", "program": "dft", "energy_above_hull_meV_per_atom": 0}, "notes_on_the_results": {"notes": ["By their coarse meshes of k-points, the list's energies can be several meV off.", "The pairs that N bridges at over 140° are Cm–N–Cm at 4.83 Å (150°) and 5.41 Å (170°).", "This is the lowest state found from 17 collinear starts. The list's distances and energies, per Np or Cm atom, are from rougher runs with fewer k-points, on the structure relaxed from parallel spins. With the two compared states relaxed and with the full k-points, the best other state of short period (spins opposed in all of the Cm–Cm pairs at 3.28 Å, none of Np–Np at 3.55 Å, none of Cm–Cm at 3.58 Å, all at 4.83 Å and all at 5.41 Å) lies 4.5 meV per Np or Cm atom higher. An order that turns over less often, as with two layers up and two down, or unevenly, as with one spin in four, lies closer to parallel spins, at +3.7 meV per Np or Cm atom with the full k-points, but isn't counted as the best other state. The gap depends on the magnetic order: on the k-points of the final runs in r²SCAN, an order with opposed spins at +4.5 meV per Np or Cm atom has a gap about 0.5 eV wider than the given order's. The list leaves out further states, from +5.8 up."]}}